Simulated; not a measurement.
{"formula": "TiVMnN", "space_group": "I4mm", "property": "plasma frequency and Fermi velocity", "method": {"name": "r²SCAN", "program": "The DFT code and BoltzTraP2 26.3.1", "known_error": "In our tests on 28 metals, its plasma frequencies missed the measured ones by 13% in the median and were mostly too high, most of all in the magnets Fe and FeSn, at 1.7 and 2.6 times the measured."}, "notes": ["BoltzTraP2 interpolated the bands from 387 irreducible k-points. The sums over the Fermi surface are at 300 K, without spin–orbit coupling. The plasma frequency is Drude's, unscreened. All electrons are taken to have one mean free path λ, which isn't calculated. Correlations that make electrons heavier are left out.", "These are the figures of the magnetic order that is given, and can change much with that order.", "The remaining notes are on the crystal's structure and ground state.", "r²SCAN can give a metal moments that are too large, or that the real one lacks, and can choose the wrong order."], "values": {"plasma_frequency_eV": 3.56, "rms_fermi_velocity_1e5_m_per_s": 3.49, "resistivity_times_mean_free_path_1e-16_ohm_m2": 15.3, "lowest_plasma_frequency_eV": 2.44, "highest_plasma_frequency_eV": 4.0, "resistivity_times_mean_free_path_along_best_axis_1e-16_ohm_m2": 12.8, "resistivity_times_mean_free_path_along_worst_axis_1e-16_ohm_m2": 25.3, "spin_polarisation_of_current_percent": 10}, "structure": {"cell": {"a": 3.027, "c": 10.148}, "sites": [["Ti", "2a", 0, 0, 0], ["V", "2a", 0, 0, 0.3106], ["Mn", "2a", 0, 0, 0.6936], ["N", "2a", 0, 0, 0.5065]], "relaxed_in": "r²SCAN", "starting_structure": "a calculated one from the Alexandria database"}, "ground_state": {"method": "r²SCAN", "program": "dft", "energy_above_hull_meV_per_atom": 97, "magnetic_order": "ferrimagnetic"}, "notes_on_the_results": {"notes": ["The plasma frequency is 4.00 eV in the ab plane and 2.44 along c, with a root mean square of 3.56.", "The resistivity times λ is 12.8 × 10⁻¹⁶ Ω m² in the ab plane and 25.3 along c, with a harmonic mean of 15.3.", "The mean plasma frequency is 2.63 eV for the majority spin and 2.39 eV for the minority spin, which add in squares. In these sums the two spins have 0.35 and 0.12 states per eV and atom, with root-mean-square velocities of 2.98 and 4.69 × 10⁵ m/s. With one relaxation time, the current's spin polarisation is 10%, in favour of the majority spin."]}, "run_times": {"this_property": ["r²SCAN single point with band energies, 3 runs (4 atoms, 4,608 k-points, spin-polarised): from 11 s (bands at 320 k-points) to 16 s (bands at 161 k-points) on 16 vCPUs, summing to 40 s.", "BoltzTraP2, band interpolation and Boltzmann transport, 2 runs (4 atoms, 5 bands): 6 s (161 irreducible k-points) and 6 s (387 irreducible k-points) on 4 vCPUs (AMD EPYC).", "Together these used 11 vCPU-minutes."]}}